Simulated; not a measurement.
{"formula": "MgGa2SiN4", "space_group": "I-42m", "property": "phonon spectrum", "method": {"name": "harmonic phonons by finite displacements in r²SCAN", "program": "The DFT code for the forces and phonopy 4.13 for the interpolation, with our own scripts for the force constants and sums", "known_error": "In our tests of r²SCAN on insulators without moments, the highest optical frequency at Γ, without any longitudinal shift, was typically 1.3% from the measured one (91 crystals) and the entropy at 298 K 1.2% (62), with nine in ten within about 6 and 4%, but one soft polar mode was 30% too low."}, "notes": ["The force constants are from frozen waves at 10 distinct wavevectors, on a superlattice that is at least 12 Å across.", "The LO–TO splitting is from Born charges and ε∞ found by perturbation theory with r²SCAN.", "The optical frequencies at Γ are without the shift of the longitudinal modes.", "The sums over the modes are given whether or not the crystal survives to each temperature, and leave out anharmonicity and thermal expansion.", "An instability between the calculated wavevectors could be missed, as could a weak one to a uniform strain.", "The Debye temperature is that of a Debye spectrum with the same mean frequency, and can lie far from the usual one, which rests on the sound waves.", "The dispersion's lines are in the reciprocal axes of the conventional cell, and run from Γ up to the wave that doubles the primitive cell. A point with * is interpolated, which is least sure for the lowest branches, and can make a real mode imaginary. At ζ = 0 the longitudinal modes have their shift for that direction.", "Wavevectors q are in the reciprocal axes of the conventional cell.", "The remaining notes are on the crystal's structure and ground state.", "The gap in r²SCAN is typically 20 to 30% too narrow, by our tests."], "structure": {"cell": {"a": 4.538, "c": 8.505}, "sites": [["Mg", "2a", 0, 0, 0], ["Ga", "4d", 0, 0.5, 0.25], ["Si", "2b", 0, 0, 0.5], ["N", "8i", 0.2211, 0.2211, 0.3793]], "relaxed_in": "r²SCAN", "starting_structure": "a calculated one from the Alexandria database"}, "values": {"has_imaginary_modes": false, "highest_frequency_cm-1": 923, "optical_frequencies_at_gamma_cm-1": [212, 261, 261, 270, 270, 323, 434, 434, 436, 544, 544, 593, 595, 619, 621, 621, 676, 799, 799, 802, 808], "highest_longitudinal_frequency_at_gamma_cm-1": 923, "frequencies_at_zone_boundary_cm-1": {"q = (1/2, 1/2, 0)": [147, 147, 163, 174, 208, 239, 247, 279, 331, 433, 434, 473, 523, 547, 554, 572, 599, 607, 684, 709, 812, 813, 819, 841], "q = (1/2, 0, 1/2)": [154, 164, 192, 196, 211, 217, 298, 340, 353, 372, 413, 415, 523, 532, 583, 587, 616, 635, 673, 703, 802, 813, 847, 859], "q = (0, 0, 1)": [162, 162, 192, 218, 218, 227, 250, 250, 277, 385, 470, 470, 535, 535, 578, 627, 627, 629, 643, 691, 803, 803, 837, 908]}, "dispersion_cm-1": {"(ζ, 0, 0)": {"ζ = 0": [0, 0, 0, 212, 261, 263, 270, 271, 323, 434, 436, 459, 544, 545, 593, 595, 619, 621, 676, 697, 799, 802, 808, 902], "ζ = 1/4*": [95, 98, 140, 199, 223, 256, 288, 289, 335, 419, 432, 435, 533, 538, 593, 597, 608, 631, 671, 706, 800, 810, 813, 891], "ζ = 1/2": [152, 172, 177, 178, 226, 228, 297, 337, 344, 382, 410, 417, 522, 537, 582, 588, 614, 639, 664, 710, 802, 817, 841, 863], "ζ = 3/4*": [151, 173, 192, 195, 216, 234, 257, 302, 308, 392, 436, 455, 525, 539, 577, 595, 618, 641, 656, 701, 801, 819, 837, 884], "ζ = 1": [162, 162, 192, 218, 218, 227, 250, 250, 277, 385, 470, 470, 535, 535, 578, 627, 627, 629, 643, 691, 803, 803, 837, 908]}, "(ζ, ζ, 0)": {"ζ = 0": [0, 0, 0, 212, 261, 263, 270, 271, 323, 434, 436, 459, 544, 545, 593, 595, 619, 621, 676, 697, 799, 802, 808, 902], "ζ = 1/8*": [54, 77, 110, 205, 248, 252, 264, 291, 333, 430, 437, 440, 539, 541, 591, 602, 606, 624, 679, 701, 801, 802, 809, 898], "ζ = 1/4": [104, 144, 184, 194, 218, 220, 259, 327, 334, 396, 431, 448, 532, 538, 586, 587, 609, 619, 682, 708, 802, 805, 811, 883], "ζ = 3/8*": [142, 159, 175, 184, 193, 252, 255, 276, 335, 418, 432, 464, 526, 545, 562, 579, 606, 609, 683, 710, 808, 810, 812, 859], "ζ = 1/2": [147, 147, 163, 174, 208, 239, 247, 279, 331, 433, 434, 473, 523, 547, 554, 572, 599, 607, 684, 709, 812, 813, 819, 841]}, "(0, 0, ζ)": {"ζ = 0": [0, 0, 0, 212, 261, 261, 270, 270, 325, 434, 434, 466, 544, 544, 595, 619, 621, 621, 671, 676, 799, 799, 808, 923], "ζ = 1/4*": [58, 58, 71, 210, 254, 254, 269, 269, 320, 439, 439, 456, 543, 543, 600, 612, 622, 622, 667, 679, 799, 799, 812, 921], "ζ = 1/2": [109, 109, 139, 203, 239, 239, 263, 263, 307, 430, 452, 452, 540, 540, 597, 611, 624, 624, 660, 685, 801, 801, 822, 916], "ζ = 3/4*": [147, 147, 195, 197, 224, 224, 255, 255, 289, 400, 465, 465, 537, 537, 584, 622, 626, 626, 650, 690, 802, 802, 832, 911], "ζ = 1": [162, 162, 192, 218, 218, 227, 250, 250, 277, 385, 470, 470, 535, 535, 578, 627, 627, 629, 643, 691, 803, 803, 837, 908]}}, "density_of_states": {"bin_width_cm-1": 50, "percent_of_modes": [0, 1, 4, 11, 10, 6, 6, 2, 10, 1, 8, 8, 9, 6, 3, 0, 13, 3, 0]}, "mean_frequency_cm-1": 477, "mean_frequency_by_element_cm-1": {"Mg": 351, "Ga": 240, "Si": 527, "N": 614}, "debye_temperature_of_the_mean_frequency_K": 914, "widest_gap_cm-1": 88, "branch_groups": [{"branches": 12, "range_cm-1": [0, 473], "kinetic_energy_percent": {"Ga": 47, "Mg": 21, "N": 16, "Si": 15}}, {"branches": 8, "range_cm-1": [522, 711], "kinetic_energy_percent": {"N": 87}}, {"branches": 4, "range_cm-1": [799, 923], "kinetic_energy_percent": {"N": 77, "Si": 22}}], "zero_point_energy_meV_per_atom": 88.6, "vibrational_free_energy_meV_per_atom": {"50 K": 89, "100 K": 88, "200 K": 83, "298 K": 72, "600 K": 8, "1000 K": -130}, "vibrational_entropy_J_per_K_mol_atoms": {"50 K": 0.4, "100 K": 2.3, "200 K": 7.8, "298 K": 13.3, "600 K": 26.9, "1000 K": 38.7}, "isochoric_heat_capacity_J_per_K_mol_atoms": {"50 K": 1.2, "100 K": 4.8, "200 K": 11.5, "298 K": 16.2, "600 K": 22.0, "1000 K": 23.8}, "isochoric_specific_heat_at_298_K_J_per_g_K": 0.523, "mean_on_site_force_constant_N_per_m": {"Mg": 199, "Ga": 296, "Si": 543, "N": 338}, "rms_displacement_along_one_axis_at_298_K_Å": {"Mg": 0.068, "Ga": 0.058, "Si": 0.053, "N": 0.062}, "rms_displacement_along_one_axis_at_0_K_Å": {"Mg": 0.048, "Ga": 0.035, "Si": 0.038, "N": 0.048}, "rms_displacement_by_axis_at_298_K_Å": {"Mg": {"c": 0.074, "perpendicular to c": 0.064}, "Ga": {"c": 0.06, "perpendicular to c": 0.057}, "Si": {"c": 0.053, "perpendicular to c": 0.053}, "N": {"c": 0.064, "perpendicular to c": 0.061}}}, "ground_state": {"method": "r²SCAN", "program": "dft", "energy_above_hull_meV_per_atom": 29, "magnetic_order": "none"}, "notes_on_the_results": {"notes": ["The zone's boundary is listed only where a wave doubles the cell. The softest mode there has 73% of its kinetic energy on Ga and 15% on N, and moves the atoms mostly along c. Ga moves furthest."]}, "run_times": {"this_property": ["r²SCAN single point, 11 runs (8 atoms, 256 k-points): 11 to 20 s each on 4 vCPUs (AMD EPYC), summing to 2.7 min.", "r²SCAN single point, 67 runs: from 8 s (16 atoms, 128 k-points) to 24 s (32 atoms, 64 k-points) on 16 vCPUs (AMD EPYC), summing to 17 min.", "r²SCAN DFPT permittivity and Born charges with their ground state (8 atoms, 5×5×5 k-mesh, further k-points of its own for the field's response): 12 s on 4 vCPUs (AMD EPYC).", "phonopy, phonon spectrum and thermal properties from given force constants (8 atoms): 3 s on 4 vCPUs (Intel Xeon).", "phonopy, phonon density of states from given force constants (8 atoms): 2 s on 4 vCPUs (Intel Xeon).", "phonopy, phonon dispersion from given force constants (8 atoms): 1 s on 4 vCPUs (Intel Xeon).", "Together these used 4.9 vCPU-hours."]}}